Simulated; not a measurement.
{"formula": "LaCu5Au7", "space_group": "Imm2", "property": "relaxed structure and formation energy", "method": {"name": "r²SCAN", "program": "dft", "known_error": "On alloys and other crystals with few anions or none in our tests, it missed measured formation enthalpies by 0.05 eV per atom and volumes by 1.5% on average. Its competing phases and elements may have used any of our builds. Put on one zero, their energies agreed within 0.13 meV per atom in nine of ten, but about one magnetic run in fifty ended in another state."}, "notes": ["A learned potential took the relaxation's first steps, and DFT finished it. No distortion of lower symmetry was looked for, except any that an order of spins or orbitals brings, so the crystal may be unstable against one.", "The values with spin–orbit coupling rest on a further run, with no atom moved. All the others leave it out.", "The hull is built from a list of measured and predicted phases of these elements, in the same method. Most of those were relaxed by a learned potential and then loosely by DFT, which in a few left the potential's cell as it was.", "In our tests the cohesive energies of 22 transition metals missed by 0.4 eV per atom on average, and a compound carries its elements' errors in proportion.", "The states at the Fermi level are averaged over about 0.1 eV.", "A label such as Cu1 counts that element's sites, in the structure's order.", "The formation energy is relative to double hcp La, fcc Cu and fcc Au.", "Our list of phases has no other structure of this formula, so none was compared."], "structure": {"cell": {"a": 5.226, "b": 9.065, "c": 9.083}, "sites": [["La", "2a", 0, 0, 0], ["Cu", "2b", 0, 0.5, 0.2625], ["Cu", "8e", 0.249, 0.2551, 0.2456], ["Au", "2a", 0, 0, 0.3432], ["Au", "2a", 0, 0, 0.6632], ["Au", "2b", 0, 0.5, 0.7222], ["Au", "4d", 0, 0.2915, 0.4908], ["Au", "4d", 0, 0.3434, 0.0009]], "relaxed_in": "r²SCAN", "before_relaxation": {"source": "a calculated one from the Alexandria database", "space_group": "Imm2", "cell": {"a": 5.309, "b": 9.141, "c": 9.161}, "sites": [["La", "2a", 0, 0, 0], ["Cu", "2b", 0, 0.5, 0.2643], ["Cu", "8e", 0.2488, 0.2552, 0.2462], ["Au", "2a", 0, 0, 0.3428], ["Au", "2a", 0, 0, 0.6627], ["Au", "2b", 0, 0.5, 0.7228], ["Au", "4d", 0, 0.2927, 0.4916], ["Au", "4d", 0, 0.3428, 0.001]]}}, "values": {"formation_energy_eV_per_atom": -0.276, "energy_above_hull_meV_per_atom": 14, "cohesive_energy_eV_per_atom": 3.92, "band_gap_eV": 0.0, "states_at_fermi_level_per_eV_per_atom": 0.3, "unenhanced_sommerfeld_coefficient_mJ_per_K2_per_mol_of_atoms": 0.7, "density_g_per_cm3": 14.16, "volume_Å3_per_atom": 16.55, "magnetic_order": "none", "formation_energy_with_spin_orbit_eV_per_atom": -0.282, "band_gap_with_spin_orbit_eV": 0.0, "states_at_fermi_level_with_spin_orbit_per_eV_per_atom": 0.3, "dimensions_of_bonding": 3, "is_polar": true, "nearest_neighbours_Å": {"Cu–Cu": 2.58, "Cu–Au": 2.6, "La–Au": 3.06}, "neighbours": {"La": "10 Au at 3.06 to 3.30 Å and 10 Cu (2 at 3.39, 4 at 3.46 and 4 at 3.47 Å)", "Cu1": "4 Cu at 2.58 Å, 6 Au (2 at 2.76, 2 at 2.77 and 2 at 2.81 Å) and 2 La at 3.39 Å [distorted icosahedron]", "Cu2": "3 Cu (1 at 2.58, 1 at 2.60 and 1 at 2.62 Å), 7 Au at 2.60 to 2.81 Å and 2 La at 3.46 and 3.47 Å [icosahedron]", "Au1": "4 Cu at 2.80 Å, 9 Au at 2.83 to 3.30 Å and 1 La at 3.12 Å", "Au2": "6 Cu (4 at 2.69 and 2 at 2.76 Å), 7 Au (1 at 2.91, 2 at 3.07 and 4 at 3.32 Å) and 1 La at 3.06 Å", "Au3": "4 Cu at 2.67 Å, 6 Au (4 at 2.83 and 2 at 2.90 Å) and 2 La at 3.30 Å [distorted icosahedron]", "Au4": "5 Cu (2 at 2.60, 2 at 2.69 and 1 at 2.81 Å), 5 Au at 2.83 to 3.07 Å and 2 La at 3.23 Å [distorted icosahedron]", "Au5": "5 Cu (2 at 2.70, 1 at 2.77 and 2 at 2.81 Å), 8 Au (4 at 2.84 to 2.90 and 4 at 3.30 to 3.32 Å) and 1 La at 3.11 Å"}, "lowest_mixture_of_other_formulas": [{"formula": "LaCu4Au8", "space_group": "I4/mmm", "share_of_atoms": 0.559, "formation_energy_eV_per_atom": -0.298, "structure_is_from": "Alexandria"}, {"formula": "Cu3Au", "space_group": "Pm-3m", "share_of_atoms": 0.283, "formation_energy_eV_per_atom": -0.041, "structure_is_from": "the Materials Project"}, {"formula": "La14Au51", "space_group": "P-6", "share_of_atoms": 0.158, "formation_energy_eV_per_atom": -0.712, "structure_is_from": "the Materials Project"}], "energy_above_that_mixture_meV_per_atom": 14}, "notes_on_the_results": {"notes": ["The relaxed crystal is itself among the listed phases, one from Alexandria.", "No lower state came from starting with parallel spins."]}, "run_times": {"relaxation_and_ground_state": ["The learned potential PET-MAD, first guess at the structure, which DFT may not use (13 atoms): 13 s on 4 vCPUs (Intel Xeon).", "r²SCAN single point, 4 runs (13 atoms): from 16 s (160 k-points, light settings) to 36 s (160 k-points, spin-polarised, light settings) on 4 vCPUs, summing to 1.7 min.", "r²SCAN single point (13 atoms, 500 k-points): 15 s on 16 vCPUs (AMD EPYC).", "r²SCAN relaxation, 2 runs (13 atoms): 16 s (160 k-points, 5 steps) and 29 s (500 k-points, 4 steps) on 16 vCPUs (AMD EPYC).", "r²SCAN single point with band energies (13 atoms, 256 k-points, bands at 228 k-points): 29 s on 16 vCPUs (AMD EPYC).", "r²SCAN single point with density of states (13 atoms, 144 k-points, 1,152-point k-mesh for the density of states): 27 s on 16 vCPUs (AMD EPYC).", "r²SCAN+SOC single point with density of states (13 atoms, 144 k-points, 1,152-point k-mesh for the density of states): 89 s on 16 vCPUs (AMD EPYC).", "Together these used 62 vCPU-minutes."]}}